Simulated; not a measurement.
{"formula": "InPO4", "space_group": "Cmcm", "property": "point defect", "of": {"defect": "S on O's site", "site": ["O", "8g", 0.239, 0.4666, 0.25]}, "method": {"name": "HSE06 supercell at one k-point, with the atoms held where r²SCAN left them after a search in PBEsol, and corrected for its size", "program": "VASP 6.6.1, with our DFT code for the band gap and the permittivities, and pydefect 0.10.1 for the correction", "known_error": "This sort of defect wasn't checked systematically, but donors' levels deeper than 0.1 eV were 0.3 eV from measured ones on average, and anion vacancies' 0.5 eV; it binds localised holes less deeply than our study in r²SCAN, by up to 2 eV in the widest gaps."}, "notes": ["An electron that might trap itself beside it wasn't sought.", "The remaining notes are on the crystal's structure and ground state.", "The gap in r²SCAN is typically 20 to 30% too narrow, by our tests."], "caution": "Some of these results are doubtful; see the notes after them.", "values": {"stable_charges": null, "transition_levels": null}, "structure": {"cell": {"a": 5.334, "b": 8.029, "c": 6.813}, "sites": [["In", "4a", 0, 0, 0], ["P", "4c", 0, 0.3528, 0.25], ["O", "8f", 0, 0.2537, 0.0609], ["O", "8g", 0.239, 0.4666, 0.25]], "relaxed_in": "r²SCAN", "starting_structure": "a measured one from the Crystallography Open Database"}, "ground_state": {"method": "r²SCAN", "program": "our DFT code", "energy_above_hull_meV_per_atom": 0, "magnetic_order": "none"}, "notes_on_the_results": {"notes": ["Charges from +2 to −2 were calculated, in a supercell of 96 atoms whose images lie 10.7 Å apart. There, at one mean-value k-point, away from Γ, VASP relaxed 15 defect structures with PBEsol, and then, with r²SCAN, the best at each charge that the defect held. A relaxation stops, often at its first step in the second functional, once it is predicted to gain under 4 meV more in the first or 8 meV in the second, and that gain is counted. One that runs out of steps may have up to 50 meV left. The size correction (after Kumagai and Oba) uses a static permittivity of 6.1 to 11.8 by axis. Of two sites it is on the one that is lowest at a charge of 0, by 0.15 eV in PBEsol. Its other charges were started only there, and on another site its levels may differ.", "VASP then ran HSE06 on three of the defect's structures and on the perfect cell, with the atoms held. Those are the states that were stable in r²SCAN or might become so, and the hybrid hasn't tested any other charge. The valence-band top is the perfect cell's highest level, moved by r²SCAN's step from its k-point to the true top, and the gap of 4.5 eV is HSE06's by our DFT code.", "Its levels in HSE06 aren't settled, since the study in r²SCAN, with self-interaction taken out, traps a hole on it, and the hybrid binds it less than that study does, and by under 0.6 eV if at all, on a structure from that study.", "Counting from the valence-band top, the study from r²SCAN's energies, in the same gap, has (+1/0) at 0.93 eV. That study's energy at a charge of +1 isn't plain r²SCAN's, whose self-interaction tends to spread a carrier. The trapped hole's energy is taken from its orbital, as calculated in the same structure without that carrier.", "These further numbers aren't settled. By HSE06's own states, at +1 and 0, (+1/0) lies 0.51 eV above the valence-band top."]}, "run_times": {"this_property": ["Our DFT code, r²SCAN single point (12 atoms, 60 k-points): 4 s on 4 vCPUs (AMD EPYC).", "Our DFT code, HSE06 single point with band energies (12 atoms, 48 k-points, bands at 1 k-point): 19 s on 16 vCPUs (AMD EPYC).", "Our DFT code, r²SCAN single point with band energies (12 atoms, 180 k-points, bands at 4 k-points): 6 s on 4 vCPUs (AMD EPYC).", "Our DFT code, r²SCAN DFPT Γ-point phonons, permittivity and Born charges with their ground state (12 atoms, 60 k-points, further k-points of its own for the field's response): 15 s on 16 vCPUs (AMD EPYC).", "pydefect, finite-size charge corrections, 21 runs: 2 to 7 s each on 4 vCPUs (AMD EPYC), summing to 66 s.", "Its runs, timed or not, include those on the perfect crystal, and the semilocal search for the defect's structures."]}}